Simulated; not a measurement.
{"film": "amorphous In–Zn oxide (In:Zn = 1:1)", "defect": "an oxygen vacancy", "method": "Plane-wave PAW DFT in VASP 6.6.1, with the potentials In_d, Ga_d_GW, Zn, O and H, at 450 eV, in a periodic amorphous cell of about 72 metal atoms, made self-consistent at the one k-point (¼, ¼, ¼). Each run begins with a rough one in PBEsol, which in a charged cell gives a BRMIX warning, as it starts from neutral atoms. Every run is a single point at a structure that r²SCAN relaxed in our DFT code, in a cell that a learned potential had quenched. A defect's structure is a minimum from a search about one site. It needn't be the lowest there, nor its charge the stable one. The cell has one defect for about 100 O, and a uniform background cancels any charge. Its O are matched to the perfect film's by the least movement, which also names any vacant site, and a distance from the defect is from the nearest of that site and its H. r²SCAN and LAK are meta-GGAs, and HSE06 is a screened hybrid. A shift is a core electron's binding energy, as XPS sees it, less its element's mean in the perfect cell. An initial-state shift has no hole, and is that of the depth of r²SCAN's 1s level, for the metals too. A shift with the hole comes from the cost in total energy of taking an electron from one atom's O 1s, In 3d, Ga 2p or Zn 2p shell and out of the cell, while the valence electrons relax, without spin, and the atoms and the other core electrons are held. That cost less the 1s level's depth is set against its mean over eight O, or two atoms of that metal, drawn at random from the perfect cell, and the difference is added to the initial-state shift. A defect's cell is aligned with the perfect one on the levels of the half of the atoms that lie furthest from the defect. The atoms described are any hydroxyl's O, the nearest metal to any H on metal and, where electrons are trapped, the nearby metal or pair of metals whose spheres gain most s electrons in r²SCAN. Beside an H, those must also match the metals that hold the electrons in our DFT code. If that leaves no O or no metal, the most changed one is added, which is that within 4 Å whose 1s level the defect moves most, up or down. In, Ga and Zn count as bonded to O within 2.65, 2.35 and 2.5 Å, and to H within 2.45, 2.2 and 2.25, and H to O within 1.3.", "film's_making": "The film is modelled by 7 cubic, periodic and stoichiometric cells of 162 atoms, with no surface and no hydrogen of their own. A learned potential cooled each from a melt, at 10 K/ps from 1,900 to 700 K, at no pressure. 5 more of this film's cells were dropped for beginning to crystallise. r²SCAN relaxed the cells to zero pressure, though a cube keeps a shear stress of about 1 GPa, and aged them: it put a vacancy (neutral, and +2) or a proton at each O, or a hydride beside each metal atom, relaxed, undid that and relaxed again, and kept any form that was over 0.04 eV lower with no O–O or metal–metal bond. A wider search can still find lower ones. A sputtered or ALD film isn't made so, and its structure may differ.", "known_errors": "An initial-state shift can have the wrong sign beside a defect: in our first 450 or so defects, r²SCAN's hole added 0.4 to 1.0 eV at a hydroxyl, and took 0.3 to 1.0 eV from a metal with trapped electrons, 0.2 ± 0.1 from a hydride's metal and 0.1 ± 0.2 from an O beside a vacancy. Beside a charged defect that was alone, with no free carriers, the shifts would be roughly 0.2 eV higher for each positive charge and lower for each negative one, which can be 100% of them, and that isn't added. The few drawn atoms leave the zero of the shifts with a hole unsure by about 0.04 eV, or 8% of a shift of 0.5 eV. In five defects' cells, a cutoff of 600 eV or four k-points moved r²SCAN's shifts by at most 0.01 eV, or 2% of their mean size. Between gases, such shifts were within about 5% of those of PySCF with all electrons, though each metal had only two or three gases. No larger cell was tried, and no second code has repeated a film.", "lab_check": "Against hydroxyls' measured O 1s shifts in eight crystalline hydroxides and oxyhydroxides, r²SCAN's were 14% (0.16 eV) off on average, mostly too small, which passes our bar of 25%. LAK's and HSE06's were 12% off. In amorphous InGaZnO₄, ZnGa₂O₄ and ZnAl₂O₄, seven separations of O 1s from a metal's line, less the same in that metal's own oxide, were 92% (0.23 eV) off in r²SCAN, which misses that bar, though the sources themselves scatter by 0.1 to 0.3 eV. The shifts of metal–metal bonds in GaSe and InSe had the right sign and were 33% too small, but are too few for a test. No shift at a vacancy or a hydride was checked.", "series": "XPS shifts: oxygen vacancies in amorphous In–Zn oxide (In:Zn = 1:1)", "cell": {"name": "cell 4, site 109", "atoms_with_no_defect": "In36 Zn36 O90", "side_Å": 12.76, "film's_density_g/cm³": 6.32}, "charge": "+2", "metals_about_the_vacant_site_in_the_perfect_film": "In4", "atoms_within_4_Å_of_the_defect_or_described_below,_by_their_numbers_in_this_cell,_xyz_in_Å": "the vacant site: 0.00 0.00 0.00; In 32: 1.53 -1.36 0.33; In 20: -0.01 2.25 -0.23; O 126: -2.25 -0.88 0.63; O 156: -0.50 1.73 1.78; O 97: 0.36 -1.44 2.14; In 2: -1.31 -0.06 2.25; O 121: -1.83 1.57 -1.15; In 3: -2.18 -0.49 -1.55; O 82: 2.09 -0.86 -1.60; O 88: -0.49 -0.20 -2.81; Zn 71: 1.25 0.64 -2.70; O 147: 2.78 0.10 1.44; O 86: 0.61 2.58 -2.32; O 110: 1.74 3.15 0.61; O 154: 0.98 -3.48 -0.51; O 145: -2.28 -2.57 -1.29; Zn 69: -3.93 0.26 0.71", "about_this_form": ["The film doesn't go back once this defect is undone, so its changes include a lasting rearrangement."], "atoms": [{"line": "O 1s of atom 156", "is": "the most changed O within 4 Å", "neighbours_(and_how_many_O_each_metal_has)": "Zn at 1.96 Å (4 O), In at 2.03 Å (5 O), In at 2.13 Å (5 O)", "from_the_defect_Å": 2.53, "in_the_perfect_film": "Zn at 2.00 Å (4 O), Zn at 2.04 Å (4 O), In at 2.11 Å (5 O), In at 2.29 Å (5 O)", "moved_from_there_Å": 0.62, "initial-state_shift_in_r²SCAN_eV": 0.11, "of_which_the_change_from_the_perfect_film_eV": -0.31, "shift_with_the_hole_eV": {"r²SCAN": 0.09, "LAK": 0.12, "HSE06": 0.11}}, {"line": "Zn 2p of atom 69", "is": "the most changed metal within 4 Å", "neighbours": "O at 1.91, 1.94, 2.03 and 2.03 Å; nearest metal Zn at 2.94 Å", "from_the_defect_Å": 4.0, "in_the_perfect_film": "O at 1.91, 1.95, 1.96 and 1.97 Å; nearest metal Zn at 2.86 Å", "moved_from_there_Å": 0.3, "initial-state_shift_in_r²SCAN_eV": 0.01, "of_which_the_change_from_the_perfect_film_eV": 0.53, "shift_with_the_hole_eV": {"r²SCAN": -0.04, "LAK": -0.06, "HSE06": -0.05}}], "other_atoms_within_4_Å": {"columns": "the atom (and its neighbours), its distance from the defect in Å, its initial-state shift in r²SCAN, and the change in that from the perfect film, in eV", "rows": ["In 32 (5 O) 2.07 0.77 0.11", "In 20 (5 O) 2.26 -0.02 -0.28", "O 126 (In3Zn) 2.50 0.25 0.14", "O 97 (In3, was In3Zn) 2.60 0.23 -0.01", "In 2 (5 O) 2.61 0.15 -0.19", "O 121 (In3) 2.67 -0.28 -0.03", "In 3 (6 O) 2.72 -0.22 -0.18", "O 82 (InZn3) 2.77 0.38 0.26", "O 88 (In2Zn) 2.86 -0.56 -0.08", "Zn 71 (4 O) 3.04 -0.03 0.02", "O 147 (In3Zn, was In3Zn2) 3.13 -0.17 -0.23", "O 86 (In3Zn) 3.52 0.09 -0.20", "O 110 (In3) 3.65 -0.09 -0.05", "O 154 (In3Zn) 3.65 0.13 0.07", "O 145 (In3Zn) 3.67 -0.01 -0.14"]}, "initial-state_shifts_in_r²SCAN_of_the_cell's_89_O": {"mean_change_from_the_perfect_film_of_the_11_within_4_Å_eV": -0.05, "greatest_eV": {"here": 0.93, "at_the_same_sites_in_the_perfect_film": 0.66}, "number_over_+0.8_eV": {"here": 1, "at_the_same_sites_in_the_perfect_film": 0}}, "rough_addition_to_the_shifts_beside_the_defect_if_it_were_alone,_with_no_background_or_free_carriers,_as_a_point_charge_in_the_film's_calculated_static_permittivity_eV": 0.36, "mean_seconds_for_one_hole_on_16_vCPUs,_with_the_last_two_starting_from_r²SCAN's_orbitals": {"the start in PBEsol": 206, "r²SCAN": 526, "LAK": 526, "HSE06": 2278}, "run_times": ["r²SCAN ground state, with core levels and field gradients, in VASP, 2 runs (161 to 162 atoms): 439 to 668 s each on 16 vCPUs (Intel Xeon).", "single points with a core hole in r²SCAN, then LAK, then HSE06, in VASP, 2 runs (161 atoms): 2,748 to 4,325 s each on 16 vCPUs (AMD EPYC).", "LAK ground state, with core levels and field gradients, in VASP (161 atoms): 982 s on 16 vCPUs (AMD EPYC).", "HSE06 ground state, with core levels and field gradients, in VASP (161 atoms): 2,607 s on 16 vCPUs (AMD EPYC)."]}